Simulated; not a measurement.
{"formula": "ZrPd3", "space_group": "P6_3/mmc", "property": "dilute substitutional solute", "of": {"solute": "Sb"}, "method": {"name": "r²SCAN supercell, relaxed in a fixed cell and corrected for its strain", "program": "dft", "known_error": "In pure non-magnetic metals, plain r²SCAN missed 22 measured heats of solution by 0.13 eV on average and up to 0.5, 32 changes of volume by 0.6 Å³ and up to 3.8, with transition metals' the worst, and 18 bindings with a vacancy by 0.07 eV and up to 0.2, and all three heats at saturation were 0.3 to 0.7 eV too high; no compound was checked."}, "notes": ["One atom of Sb took the place of one of Zr or Pd in a supercell of 48 atoms that repeats every 9.3 Å, and the atoms were relaxed in the fixed cell. Each of four unlike sites was calculated.", "An element's sites are numbered in the order in which the structure lists them."], "values": {"replaces": "Zr", "site": ["Zr", "2c", "1/3", "2/3", 0.25], "heat_of_solution_from_its_element_eV": -0.91, "chemical_potential_of_the_replaced_atom_for_that_heat_from_its_element_eV": -2.91, "heat_of_solution_at_saturation_eV": 0.33, "change_of_volume_Å3_per_solute_atom": 1.1}, "structure": {"cell": {"a": 5.643, "c": 9.282}, "sites": [["Zr", "2a", 0, 0, 0], ["Zr", "2c", "1/3", "2/3", 0.25], ["Pd", "6g", 0.5, 0, 0], ["Pd", "6h", 0.8304, 0.6608, 0.25]], "relaxed_in": "r²SCAN", "starting_structure": "a measured one from the Crystallography Open Database"}, "ground_state": {"method": "r²SCAN", "program": "dft", "energy_above_hull_meV_per_atom": 0, "magnetic_order": "none"}, "notes_on_the_results": {"notes": ["Its heat of solution on Zr2 is −0.91 eV, counted from rhombohedral Sb (space group R-3m), so dissolving it gives off heat. That is for the growth of the host that favours the solute most, with a chemical potential, counted from the element at 0 K, of −2.91 eV for Zr, in equilibrium with solid ZrPd₅ (structure by analogy). The heat would be −0.59 eV on Zr1, 1.27 eV on Pd1 and 1.34 eV on Pd2, in the growth that favours each. So those differences needn't be site preferences. The Sb prefers the site of Zr2 to that of Pd1 by 3.02 eV where the host is grown poorest in Zr, and the site of Pd1 to that of Zr2 by 0.33 eV where it is poorest in Pd. At saturation the heat on Zr2 is 0.33 eV, with chemical potentials, counted from the elements at 0 K, of −1.24 eV for Sb and −2.91 eV for Zr, in equilibrium with solid ZrPd₅ (structure by analogy) and solid Pd₂₀Sb₇ from the Materials Project. That heat depends on how stable solid ZrPd₅ really is, for which only a predicted structure was used. The higher the heat at saturation, the less dissolves.", "With the Sb on Zr2, relaxing moves the nearest atoms: 12 Pd by 0.02 Å outwards. The Sb stays on the site, and as nearest neighbours has 12 Pd at 2.84 to 2.87 Å. By the cell's stress and the host's bulk modulus, each atom of Sb would swell the crystal by 1.1 Å³, or 7% of a mean atom's volume. This state has no moments, and no run started with one on the solute.", "On Zr1 the Sb would change the volume by +0.9 Å³, and has 12 Pd at 2.85 Å. On Pd1 it would change the volume by +10.3 Å³, and has 8 Pd at 2.85 Å and 4 Zr at 2.94 to 2.99 Å. On Pd2 it would change the volume by +10.3 Å³, and has 8 Pd at 2.71 to 2.97 Å and 4 Zr at 2.99 to 3.07 Å.", "No site between the atoms was calculated. Each cell was relaxed again after the Sb had been pushed 0.3 Å off its place, so that no symmetry could hold it. That gained no more than 0.02 eV. A lower form may still have been missed. Zero-point motion and the entropy of vibrations are left out."]}, "run_times": {"this_property": ["Choice of a supercell: 3 s on 16 vCPUs (AMD EPYC).", "r²SCAN single point, 11 runs: from 13 s (16 atoms, 756 k-points) to 2.1 min (48 atoms, 252 k-points) on 16 vCPUs (AMD EPYC), summing to 10 min.", "r²SCAN relaxation in a fixed cell, 12 runs (48 atoms, 3×3×3 k-mesh): from 22 s (4 steps) to 1.8 min (5 steps) on 16 vCPUs (AMD EPYC), summing to 9.9 min.", "Together these used 5.3 vCPU-hours.", "Its runs, timed or not, include those on the perfect crystal, but not any shared ones behind its elements' energies and its competing phases."]}}